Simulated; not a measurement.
{"formula": "HfNi2Ga5", "space_group": "I4/mmm", "property": "optical response and colour of a metal", "method": {"name": "r²SCAN", "program": "dft", "known_error": "In our tests on 21 metals, its reflectance near 633 nm missed the measured one by 4 percentage points in the median, but by 19 to 28 in copper, TiN and AuAl₂, and in an earlier test by 38 in VN."}, "notes": ["The spectrum is that of independent particles, without local fields or spin–orbit coupling. The free electrons' damping isn't calculated, but taken as 0.1 eV. The transitions between bands are smeared by 0.1 eV, and their lifetimes, which would smooth peaks and dips, are left out.", "A reflectance is a flat surface's at normal incidence, and the colour is that of its mirror reflection in daylight. They and ε are means over polarisations. The film is free-standing and has that mean ε, and the sunlight is AM1.5G. The sphere is far smaller than the wavelength, and a value for a range is a mean over photon energy.", "The lowest plasmon is taken as the first energy at which ε₁ rises through zero with an ε₂ under 2, or under 5 if that zero is sharp. The strongest peak of energy loss can lie far higher. Over 8 eV ε₁ often grazes zero, so the plasmon can be many eV wide, and another zero could have counted. Its energy hasn't been tested against measurement."], "values": {"unscreened_plasma_energy_of_free_electrons_eV": 4.5, "least_unscreened_plasma_energy_over_polarisations_eV": 3.49, "polarisation_of_plasmon_and_onset": "across c", "lowest_plasmon_eV": 15.34, "interband_onset_eV": null, "reflectance_percent": {"450 nm": 52, "550 nm": 55, "633 nm": 58, "650 nm": 59}, "permittivity_at_633_nm": {"ε1": 0.6, "ε2": 27}, "interband_ε2": {"0.5 eV": 37, "0.75 eV": 41, "1 eV": 33, "1.25 eV": 26, "1.5 eV": 31, "2 eV": 26, "3 eV": 18, "5 eV": 12}, "colour_CIELAB": {"L*": 79, "a*": 1, "b*": 4, "C*": 4}, "sunlight_absorbed_by_an_opaque_piece_percent": 42, "daylight_through_a_10_nm_film_percent": 19, "width_of_hyperbolic_range_eV": 0.0, "absorption_of_a_small_sphere_in_water_um2_per_um3": {"400 to 700 nm": 12, "700 to 1350 nm": 4.2}, "mean_interband_ε2_from_800_to_2500_nm": 33}, "structure": {"cell": {"a": 3.961, "c": 14.601}, "sites": [["Hf", "2a", 0, 0, 0], ["Ni", "4e", 0, 0, 0.238], ["Ga", "2b", 0, 0, 0.5], ["Ga", "8g", 0, 0.5, 0.1462]], "relaxed_in": "r²SCAN", "starting_structure": "a calculated one from the Alexandria database"}, "ground_state": {"method": "r²SCAN", "program": "dft", "energy_above_hull_meV_per_atom": 46, "magnetic_order": "none"}, "notes_on_the_results": {"notes": ["The free electrons' plasma energy is 4.50 eV (4.9 across c and 3.5 along c). The plasmon is given for light polarised across c, where the crystal conducts best. That polarisation's ε₁ first rises through zero at 1.21 eV, but with an ε₂ of 27 that is too damped to count as a plasmon. The lowest zero that is sharp, or has little loss, is the plasmon at 15.34 eV.", "For light polarised across c, the ε₂ of the transitions between bands is already over 1 at 0.3 eV, the lowest energy that is looked at, so no onset is given. A clear window, in which it stays under 1 just above the plasmon, is looked for only where the plasmon lies under 5 eV.", "At 633 nm, by axis, ε is −0.52 + 23i across c and 2.9 + 34i along c. Depending on the polarisation, it reflects 57% across c and 61% along c, a contrast of 4 points.", "The absorption of a small sphere of it in water has no strong, clear peak between 0.5 and 5 eV, but rises to 45 μm² per μm³ by 5 eV. The sphere's plasmon needs ε₁ near −3.5 and a small ε₂.", "From 2.50 eV to 3.83 eV, ε₁ is negative for one polarisation and positive for another, and that is the widest of several such stretches. But to count as hyperbolic it has to be larger in size than ε₂ in both, and no such range is 0.05 eV wide. Within that stretch it comes nearest at 3.40 eV, where ε is 4.1 + 17i across c and −4.7 + 20i along c."]}, "run_times": {"this_property": ["r²SCAN single point with independent-particle optics (8 atoms, 512 k-points, 116 bands, k·p interpolation between the k-points): 77 s on 4 vCPUs (AMD EPYC)."]}}